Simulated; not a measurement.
{"formula": "CaScHfIr2", "space_group": "I-4m2", "property": "orbital make-up of the electronic states", "method": {"name": "r²SCAN, with Löwdin's projections of the states", "program": "our DFT code", "known_error": "In our tests on 61 crystals, our DFT code and VASP agreed within 0.05 eV on a centre and 1 point on a share nine times in ten, but another choice of orbitals often changes a share by 10 to 60% of itself, and typically moves a centre by 0.1 eV, or by 0.3 for an early metal's d and 0.7 for a metal's p."}, "notes": ["Our DFT code projects the states on free atoms' orbitals, made orthogonal by Löwdin's method, and our own script averages over energy, so counts and shares are approximate.", "A shell's centre is the mean energy of the middle 80% of its filled states, over all its element's atoms, and its marks are the means around their 10% and 90% points. Its count includes its share of the bonds, so a formally empty shell has one too.", "Energies are from the Fermi level, and states are counted down to −12 eV, or −17 for Sc 3d and Hf 5d. A shell may have gaps between its marks, so its centre is a mean and needn't be a level. Weight in a distant band can pull a mark far out, and the centre too.", "Densities of states are of both spins, and are converged to about 5%, except beside narrow peaks and in dips. Those at the Fermi level are averaged over about 0.1 eV, so beside a steep edge they take in its tail.", "The rest of the states lies in shells that aren't named, such as most elements' outer s, or in no orbital, as between the atoms. Most metals' empty p shells aren't projected on, so their neighbours' counts and shares take in part of that weight.", "The empty d shell of Ca is projected on for the shares, and not for the counts.", "The d shells of Ca and Sc are wide enough to take in part of the neighbours' states, so their weight in the filled states and at the Fermi level can be too high.", "These states are calculated without spin–orbit coupling, which would split Hf 5d and Ir 5d."], "structure": {"cell": {"a": 4.374, "c": 11.342}, "sites": [["Ca", "2a", 0, 0, 0], ["Sc", "2c", 0, 0.5, 0.25], ["Hf", "2d", 0, 0.5, 0.75], ["Ir", "4e", 0, 0, 0.3865]], "relaxed_in": "r²SCAN", "starting_structure": "a calculated one from the Alexandria database"}, "values": {"filled_shells": {"Sc 3d": {"electrons_per_atom": 1.9, "centre_eV": -2.24, "lower_mark_eV": -3.9, "upper_mark_eV": -0.5}, "Hf 5d": {"electrons_per_atom": 3.0, "centre_eV": -2.46, "lower_mark_eV": -3.9, "upper_mark_eV": -0.5}, "Ir 5d": {"electrons_per_atom": 8.2, "centre_eV": -2.8, "lower_mark_eV": -3.9, "upper_mark_eV": -1.6}}, "states_at_the_fermi_level_per_eV_per_atom": 0.44, "mean_states_per_eV_per_atom_in_ranges_from_the_fermi_level": {"−1.5 to 0 eV": 0.46, "−0.3 to 0 eV": 0.43, "0 to 0.3 eV": 0.48, "0 to 1.5 eV": 0.63}, "shares_at_the_fermi_level_percent": {"Hf 5d": 26, "Ir 5d": 18, "Sc 3d": 18, "Ca 3d": 10, "the rest": 28}, "states_at_the_fermi_level_per_eV_per_atom_of_its_element": {"Ca 3d": 0.21, "Sc 3d": 0.4, "Hf 5d": 0.57, "Ir 5d": 0.2}}, "ground_state": {"method": "r²SCAN", "program": "our DFT code", "energy_above_hull_meV_per_atom": 58, "magnetic_order": "none"}, "notes_on_the_results": {"notes": ["Within 1.5 eV of the Fermi level the density of states, per eV and atom and averaged over about 0.1 eV, is highest (0.92) at +1.20 eV. It stays above half of that from +0.18 to +1.38 eV. Within 1.5 eV of the Fermi level it is lowest (0.38) at −0.50 eV."]}, "run_times": {"this_property": ["Our DFT code, r²SCAN single point with density of states, 2 runs (5 atoms, 9×9×9 k-mesh, 16×16×16 k-mesh for the density of states): 61 to 70 s each on 4 vCPUs (AMD EPYC).", "Of these, the runs added for the analysis of the shells (methods run: r²SCAN) used 4.1 vCPU-minutes.", "Of these, the runs added for the analysis of the Fermi level (methods run: r²SCAN) used 4.7 vCPU-minutes.", "A calculation may also rest on runs that weren't added for it."]}}